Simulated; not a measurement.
{"formula": "RbAcPdO3", "space_group": "C2/m", "property": "electric field gradients and quadrupole couplings", "method": {"name": "r²SCAN", "program": "dft", "known_error": "In our tests on 74 crystals, 83 quadrupole couplings of various elements lay typically 10% from the measured ones, and within 25% four times in five, though small ones can be far off."}, "notes": ["The gradients are for atoms at rest. Vzz is the tensor's principal value of largest size. A coupling is the size of eQVzz/h, for the isotope's tabulated quadrupole moment Q (Stone, IAEA, INDC(NDS)-0833, 2021). A site's number counts its element's sites in the structure's order.", "We haven't compared a gradient at Ac with measurement, so the known error doesn't cover it.", "The values leave out spin–orbit coupling."], "caution": "The crystal's structure or ground state is in some doubt; see the notes after the results.", "values": {"sites": {"Rb": {"Vzz_1e21_V_per_m2": -4.33, "asymmetry": 0.22, "Vzz_axis": "along c", "isotope": "87Rb", "quadrupole_coupling_size_MHz": 14.0, "highest_NQR_line_MHz": 7.05}, "Pd": {"Vzz_1e21_V_per_m2": null}, "Ac": {"Vzz_1e21_V_per_m2": 13.0, "asymmetry": 0.51}, "O1": {"Vzz_1e21_V_per_m2": 14.7, "asymmetry": 0.31, "isotope": "17O", "quadrupole_coupling_size_MHz": 9.11, "highest_NQR_line_MHz": 2.68}, "O2": {"Vzz_1e21_V_per_m2": 8.17, "asymmetry": 0.11, "isotope": "17O", "quadrupole_coupling_size_MHz": 5.05, "highest_NQR_line_MHz": 1.51}, "O3": {"Vzz_1e21_V_per_m2": 11.0, "asymmetry": 0.17, "isotope": "17O", "quadrupole_coupling_size_MHz": 6.79, "highest_NQR_line_MHz": 2.02}}}, "structure": {"cell": {"a": 13.871, "b": 4.051, "c": 7.907, "beta": 106.02}, "sites": [["Rb", "4i", 0.1381, 0, 0.0633], ["Pd", "4i", 0.4927, 0, 0.72], ["Ac", "4i", 0.1503, 0, 0.5848], ["O", "4i", 0.0072, 0, 0.3092], ["O", "4i", 0.3371, 0, 0.6315], ["O", "4i", 0.3538, 0, 0.2171]], "relaxed_in": "r²SCAN", "starting_structure": "a calculated one from the Alexandria database"}, "ground_state": {"method": "r²SCAN", "program": "dft", "energy_above_hull_meV_per_atom": 0, "magnetic_order": "none"}, "notes_on_the_results": {"notes": ["In 10²¹ V/m², Vzz comes out as −7.93 (asymmetry 0.73) at Pd. That isn't given as a value, since it's what is left of large parts that cancel, on which our codes have disagreed.", "The remaining notes are on the crystal's structure and ground state.", "In our tests on compounds of Rh, Ir, Pd, Pt or Au with oxygen or a halogen, so narrow a gap in r²SCAN was typically 45 to 65% narrower than HSE06's, which may itself be too wide."]}, "run_times": {"this_property": ["r²SCAN single point with electric field gradients (12 atoms, 200 k-points): 57 s on 4 vCPUs (Intel Xeon)."]}}